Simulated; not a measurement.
{"formula": "NaCdAs", "space_group": "Pnma", "property": "point defect", "of": {"defect": "As on Cd's site"}, "method": {"name": "r²SCAN supercell at one k-point, searched from several starting structures in PBEsol, corrected for its size, and set against HSE06's band edges", "program": "VASP 6.6.1, with our DFT code for the band edges and the permittivity, and pydefect 0.10.1 for the correction", "known_error": "This sort of defect wasn't checked systematically, but donors' levels deeper than 0.1 eV were 0.4 eV from measured ones on average, and anion vacancies' 0.6 eV; formation energies were 0.5 eV off for Schottky and Frenkel pairs, nearly all in halides, and a like calculation of neutral oxygen vacancies was 0.8 eV off; those tests had no host whose gap r²SCAN closes."}, "notes": ["Charges from +3 to −1 were calculated, in a supercell of 48 atoms whose images lie 11.1 Å apart. There, at one mean-value k-point, away from Γ, VASP relaxed 19 defect structures with PBEsol, and then, with r²SCAN, the best at each charge that the defect held. A relaxation stops, often at its first step in the second functional, once it is predicted to gain under 4 meV more in the first or 8 meV in the second, and that gain is counted. One that runs out of steps may have up to 50 meV left. The size correction (after Kumagai and Oba) uses a static permittivity of 22, from our DFT code's perturbation theory with r²SCAN. That functional gives this crystal a direct gap of only 0.09 eV, so the permittivity is a rough one, from a coarse k-mesh that avoids the points of high symmetry.", "Aligned by the mean electrostatic potential, HSE06's valence-band top lies 0.16 eV below r²SCAN's, and its conduction-band bottom 0.01 eV below r²SCAN's, whose gap is 0.08 eV with the supercell's settings. Unless it is said below, a deep level stays put while those edges move, so its depth changes by that edge's shift."], "caution": "Some of these results are doubtful; see the notes after them.", "structure": {"cell": {"a": 7.549, "b": 4.461, "c": 8.071}, "sites": [["Na", "4c", 0.018, 0.25, 0.1741], ["Cd", "4c", 0.1507, 0.25, 0.5749], ["As", "4c", 0.2782, 0.25, 0.8912]], "relaxed_in": "r²SCAN", "starting_structure": "a measured one from the Crystallography Open Database"}, "values": {"host_band_gap_eV": 0.23, "stable_charges": [1, 0], "transition_levels": [{"charges": "+1/0", "above_valence_band_eV": 0.23, "below_conduction_band_eV": 0.0, "kind": "shallow donor"}], "formation_energy_with_fermi_level_at_valence_band_top_eV": {"+3": 1.74, "+2": 1.34, "+1": 1.14, "0": 1.37, "-1": 2.17}, "formation_energy_with_fermi_level_in_mid_gap_eV": 1.26, "growth_for_these_energies": {"favours_the_defect": "most", "chemical_potentials_from_elements_at_0_K_eV": {"As": -0.12, "Cd": -0.49}, "in_equilibrium_with": ["solid NaAs from the Materials Project", "solid Na₃As₇ from the Materials Project"]}, "opposite_growth": {"chemical_potentials_from_elements_at_0_K_eV": {"As": -1.11, "Cd": -0.05}, "in_equilibrium_with": ["solid Na₃As from the Materials Project", "solid Na₂Cd₁₁ from the Materials Project"], "adds_to_formation_energy_eV": 1.43}}, "ground_state": {"method": "r²SCAN", "program": "our DFT code", "energy_above_hull_meV_per_atom": 0, "magnetic_order": "none"}, "notes_on_the_results": {"notes": ["The level (+1/0) is shallow: no deeper state of its electron was found by a search that began in PBEsol, and a hydrogen-like model with a calculated band mass of 0.056 free-electron masses binds it by under 0.01 eV. No negative state was found to be stable in the gap (though the crossing (+1/−1) lies only 0.28 eV inside the conduction band).", "At a charge of +1, it has 4 As at 2.59 to 2.85 Å and 2 Na at 3.26 to 3.32 Å, where Cd had 4 As at 2.73 to 2.82 Å and 2 Na at 3.27 Å.", "At a charge of −1 it or the atoms near it can rearrange, but the best such structure that was found misses being stable by 0.56 eV where it comes nearest: it has 3 As at 2.55 to 2.87 Å and 2 Na at 2.79 to 3.14 Å, where Cd had 4 As at 2.73 to 2.82 Å and 2 Na at 3.27 Å (of which 1 As is now 3.60 Å away), and lies 0.8 Å off the site.", "With so narrow a gap in r²SCAN the bands are far from parabolic, so the band mass is rough, and so is a shallow level's depth. Only the nearest neighbours are listed, so longer bonds may be left out.", "The remaining notes are on the crystal's structure and ground state.", "Learned potentials relaxed some other structures of this formula and put them higher, and DFT didn't calculate them, so one may still be lower.", "In r²SCAN, a gap as narrow as this crystal's is often half the real one, or less."]}, "run_times": {"this_property": ["Our DFT code, r²SCAN single point (12 atoms, 45 k-points): 13 s on 4 vCPUs (AMD EPYC).", "Our DFT code, HSE06 single point (12 atoms, 54 k-points): 41 s on 16 vCPUs (AMD EPYC).", "Our DFT code, HSE06 single point with band energies, 2 runs (12 atoms, 54 k-points, bands at 4 k-points): 80 to 98 s each on 16 vCPUs (AMD EPYC).", "Our DFT code, r²SCAN single point with band energies (12 atoms, 72 k-points, bands at 4 k-points): 19 s on 4 vCPUs (Intel Xeon).", "Our DFT code, r²SCAN DFPT permittivity and Born charges with their ground state (12 atoms, 45 k-points): 3.4 min on 16 vCPUs (AMD EPYC).", "Our DFT code, r²SCAN DFPT Γ-point phonons with their ground state (12 atoms, 45 k-points): 11 min on 16 vCPUs (AMD EPYC).", "pydefect, finite-size charge corrections, 20 runs: 2 to 4 s each on 4 vCPUs, summing to 49 s.", "Its runs, timed or not, include those on the perfect crystal, and any on an element, but not those behind its hull of competing phases."]}}